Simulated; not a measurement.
{"formula": "Bi2O2(SeO3)", "space_group": "Aem2", "property": "the electronic and static permittivities, Born charges and optical vibrations at Γ", "method": {"name": "the dielectric response, starting from the crystal as relaxed in r²SCAN+rVV10", "program": "our DFT code", "run_in": "r²SCAN+rVV10", "as_run": ["Our DFT code calculated the response to a field by perturbation theory in r²SCAN, and the vibrations at Γ from displacements in r²SCAN+rVV10, for the relaxed crystal."], "by_quantity": ["birefringence: r²SCAN, of the electrons alone, at long wavelengths; in size", "electronic permittivity: r²SCAN", "refractive index: r²SCAN, of the electrons alone, at long wavelengths"], "in_general": "Perturbation theory gives the electronic permittivity and, except in most magnets, the Born charges. Where it can't take the ground state's functional, another stands in. Harmonic vibrations give the ions' part. Against measurements, r²SCAN's electronic permittivity was typically 5% off (HSE06's 2%), at worst 31% high or 66% low, and the top frequency 3%. Across 120 crystals, r²SCAN's static permittivity was typically 4% off below 20, and 21% above. Our DFT code gives the electrons' response and force constants. A repeat uses VASP. Our own scripts take slopes where runs give only forces or Berry phases, impose symmetry and sum rules, find the modes, and apply Gonze and Lee's formulas."}, "notes": ["Our DFT code calculated the response to a field by perturbation theory in r²SCAN, and the vibrations at Γ from displacements in r²SCAN+rVV10, for the relaxed crystal."], "caution": "Some of these results are doubtful; see the notes after them.", "structure": {"cell": {"a": 11.324, "b": 16.244, "c": 5.475}, "sites": [["Bi", "4c", 0.1193, 0.25, 0], ["Bi", "4c", 0.379, 0.25, 0.4682], ["Bi", "8d", 0.1113, 0.0851, 0.4653], ["Se", "8d", 0.3599, 0.0852, 0.9533], ["O", "4a", 0, 0, 0.2499], ["O", "4c", 0.2045, 0.25, 0.3635], ["O", "8d", 0.0109, 0.1625, 0.1958], ["O", "8d", 0.2301, 0.0548, 0.0796], ["O", "8d", 0.3029, 0.1565, 0.7525], ["O", "8d", 0.4221, 0.1452, 0.1732]], "relaxed_in": "r²SCAN+rVV10", "starting_structure": "a measured one from the Crystallography Open Database"}, "values": {"electronic_permittivity": "4.78 (in r²SCAN)", "static_permittivity": null, "refractive_index": "2.186 (in r²SCAN)", "birefringence": "0.123 (in r²SCAN)", "lowest_optical_vibration_at_Γ_in_cm⁻¹": 18, "highest_vibration_at_Γ_without_the_longitudinal_shift_in_cm⁻¹": 817, "highest_vibration_at_Γ_with_the_longitudinal_shift_in_cm⁻¹": 820}, "notes_on_the_results": {"notes": ["Electronic permittivity ε∞, with the ions held: 4.52 along a, 4.76 along b and 5.06 along c, with a mean of 4.78. Well below the gap and above the vibrations, the mean gives a refractive index of 2.186, and the birefringence is 0.123. Light that passes straight through the layers has indices of 2.181 and 2.249, which differ by 0.067.", "Born charges in e, as means over directions, with their range over an element's sites: Bi +4.06 to +4.60, Se +2.98, O −2.70 to −2.14.", "The static permittivity is too unsure to count as a result. A polar vibration, at 18 cm⁻¹, is too near zero to tell whether the crystal would distort, since for such a vibration a real frequency under 20 cm⁻¹ can't be told from an imaginary one. As calculated, the static permittivity would be 13.8 along a, 135 along b and 30.5 along c, with a mean of 59.9. The polar vibrations' mean frequency, weighted by what each adds and taken over inverse squares, is only roughly 21 cm⁻¹.", "Optical vibrations at Γ, without the longitudinal shift, run from 18 to 817 cm⁻¹, and number 93. The lowest one's kinetic energy is 63% Bi and 28% O, and the highest one's 90% O. With the field that a long polar wave brings, the highest frequency in any direction is 820 cm⁻¹."], "on_the_method": {"caveats": ["The static permittivity is too unsure to count as a result. A polar vibration, at 18 cm⁻¹, is too near zero to tell whether the crystal would distort, since for such a vibration a real frequency under 20 cm⁻¹ can't be told from an imaginary one."]}}, "run_times": {"this_calculation": ["Our DFT code, r²SCAN+rVV10 finite-difference Γ-point phonons with their ground state (32 atoms, 24 k-points): 5.6 min on 16 vCPUs (AMD EPYC).", "Our DFT code, r²SCAN DFPT permittivity and Born charges with their ground state (32 atoms, 24 k-points, further k-points of its own for the field's response): 42 s on 16 vCPUs (AMD EPYC).", "Together these used 1.7 vCPU-hours."]}}